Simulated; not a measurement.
{"formula": "MgHgSn2P4", "space_group": "I-4", "property": "Seebeck coefficient against doping and temperature", "of": {"carriers": "electrons"}, "method": {"name": "Boltzmann equation at a constant relaxation time, on HSE06's bands with spin–orbit coupling, as our own script fitted them to its levels and r²SCAN's", "program": "The DFT code and BoltzTraP2 26.3.1", "known_error": "In our tests on 16 doped crystals with gaps under 1 eV in r²SCAN, it missed 66 measured coefficients by 20 μV/K in the median, and nine in ten by under 70."}, "notes": ["BoltzTraP2 interpolated the bands from 305 k-points that symmetry leaves distinct, and misses further points near the edges by about 1 meV.", "Each mass is that of one parabolic band with as many electrons and the same conductivity or Seebeck coefficient.", "The values without an axis are for grains of all orientations side by side.", "While one sign of carrier conducts, the coefficient depends on how the relaxation time changes with energy, and not on its length. The second set of values has scattering in proportion to the density of states, which in doped crystals missed measurements by more, nearly always falling short, and sometimes had the wrong sign.", "Doping only moves the Fermi level in the static crystal's bands, which is crude at 10²¹ per cm³. Phonon drag and polarons are left out, and whether the crystal can be so doped or so heated isn't calculated.", "The remaining notes are on the crystal's structure and ground state.", "Without spin–orbit coupling, a narrow gap in r²SCAN+rVV10 of a compound of Sb, Te, Hg or Tl can be too wide as well as too narrow."], "caution": "Some of these results are doubtful; see the notes after them.", "values": {"net_doping_per_cm3": [1e+18, 1e+19, 1e+20, 1e+21], "seebeck_coefficient_microvolt_per_K": {"300 K": [-211, -71, -39, null], "600 K": [-303, -133, -76, null], "900 K": [-370, -192, -115, null]}, "seebeck_coefficient_with_scattering_by_density_of_states_microvolt_per_K": {"300 K": [-160, -36, 35, null], "600 K": [-242, -76, 28, null], "900 K": [-294, -114, 13, null]}, "seebeck_coefficient_by_axis_microvolt_per_K": {"a": {"300 K": [-212, -72, -39, null], "600 K": [-303, -134, -78, null], "900 K": [-371, -194, -118, null]}, "c": {"300 K": [-210, -70, -38, null], "600 K": [-301, -131, -72, null], "900 K": [-367, -189, -108, null]}}, "conductivity_over_relaxation_time_1e18_per_ohm_m_s": {"300 K": [0.24, 2.1, 13, null], "600 K": [0.22, 2.0, 12, null], "900 K": [0.19, 1.8, 12, null]}, "conductivity_over_relaxation_time_by_axis_1e18_per_ohm_m_s": {"a": {"300 K": [0.26, 2.2, 14, null], "600 K": [0.23, 2.1, 13, null], "900 K": [0.2, 1.9, 13, null]}, "c": {"300 K": [0.22, 1.9, 11, null], "600 K": [0.2, 1.7, 10, null], "900 K": [0.17, 1.6, 9.9, null]}}, "undoped_seebeck_coefficient_microvolt_per_K": {"900 K": -452}, "undoped_seebeck_coefficient_with_scattering_by_density_of_states_microvolt_per_K": {"900 K": -722}, "undoped_seebeck_coefficient_by_axis_microvolt_per_K": {"a": {"900 K": -471}, "c": {"900 K": -409}}, "undoped_conductivity_over_relaxation_time_1e18_per_ohm_m_s": {"900 K": 0.0014}, "undoped_conductivity_over_relaxation_time_by_axis_1e18_per_ohm_m_s": {"a": {"900 K": 0.0015}, "c": {"900 K": 0.0013}}, "undoped_carriers_of_each_sign_per_cm3": {"900 K": 6000000000000000.0}, "fermi_level_above_the_conduction_band_bottom_eV": {"300 K": [0.01, 0.14, 0.47, null], "600 K": [-0.05, 0.12, 0.44, null], "900 K": [-0.13, 0.08, 0.4, null]}, "conductivity_mass_in_electron_masses": {"300 K": [0.12, 0.13, 0.22, null], "600 K": [0.13, 0.14, 0.23, null], "900 K": [0.15, 0.16, 0.24, null]}, "seebeck_mass_in_electron_masses": {"300 K": [0.11, 0.11, 0.28, null], "600 K": [0.11, 0.12, 0.28, null], "900 K": [0.13, 0.14, 0.31, null]}, "highest_power_factor_over_relaxation_time_1e10_W_per_m_K2_s": {"300 K": 2.6, "600 K": 10, "900 K": 23}, "doping_at_that_power_factor_per_cm3": {"300 K": 1e+20, "600 K": 1e+20, "900 K": 2e+20}, "seebeck_coefficient_at_that_power_factor_microvolt_per_K": {"300 K": -42, "600 K": -78, "900 K": -111}, "with_a_coefficient_of_at_least_100_microvolt_per_K": {"highest_power_factor_over_relaxation_time_1e10_W_per_m_K2_s": {"300 K": 1.3, "600 K": 3.5}, "doping_at_that_power_factor_per_cm3": {"300 K": 3e+18, "600 K": 1e+19}, "seebeck_coefficient_at_that_power_factor_microvolt_per_K": {"300 K": -135, "600 K": -128}}, "gap_of_these_bands_eV": 1.33}, "structure": {"cell": {"a": 5.889, "c": 11.505}, "sites": [["Mg", "2a", 0, 0, 0], ["Hg", "2c", 0, 0.5, 0.25], ["Sn", "2b", 0, 0, 0.5], ["Sn", "2d", 0, 0.5, 0.75], ["P", "8g", 0.2457, 0.2527, 0.6237]], "relaxed_in": "r²SCAN+rVV10", "starting_structure": "a calculated one from the Open Quantum Materials Database"}, "ground_state": {"method": "r²SCAN+rVV10", "program": "dft", "energy_above_hull_meV_per_atom": 43, "magnetic_order": "none"}, "notes_on_the_results": {"notes": ["The bands are r²SCAN's, corrected by a fit to HSE06's own levels at 45 k-points. Near the edges the fit misses a point that is left out of it by about 3 meV, on average.", "The bands have a gap of 1.33 eV, against a gap of 0.98 eV in r²SCAN with spin–orbit coupling.", "Within 0.3 eV of their bottom, the conduction bands have minima at Γ (one valley).", "The undoped values hang on the gap, and the coefficient above all on the assumption that electrons and holes have the same relaxation time. At 900 K they hold only for a perfect crystal, since a real one's defects can outnumber so few carriers. At 300 and 600 K the gap is too wide for the sums to give them.", "A null Seebeck coefficient at one doping is where the Fermi level would lie over 0.5 eV beyond the gap, which wasn't calculated.", "The highest power factor is sought among the dopings of 10¹⁷ to 10²¹ per cm³ that give the coefficient the carriers' own sign, and leave the Fermi level within 0.5 eV of the gap. At 300, 600 and 900 K it is still rising at one of those limits. At 300 and 600 K its coefficient is under 100 μV/K in size, so the carriers' own conduction of heat would leave a poor thermoelectric."]}, "run_times": {"this_property": ["r²SCAN single point, 2 runs (8 atoms): 6 s (4×4×4 k-mesh) and 10 s (200 k-points) on 4 vCPUs (AMD EPYC).", "r²SCAN single point with band energies, 2 runs (8 atoms, 4×4×4 k-mesh): 6 s (bands at 18 k-points) and 11 s (bands at 62 k-points) on 4 vCPUs (AMD EPYC).", "r²SCAN+SOC single point with band energies, 4 runs (8 atoms, 4×4×4 k-mesh): from 8 s (bands at 24 k-points) to 33 s (bands at 158 k-points) on 16 vCPUs (AMD EPYC), summing to 82 s.", "r²SCAN+SOC single point with band energies (8 atoms, 4×4×4 k-mesh, bands at 6 k-points): 17 s on 4 vCPUs (AMD EPYC).", "Gaussian-process model of a hybrid's correction to the bands, 3 runs: 2 s each on 4 vCPUs (AMD EPYC), summing to 6 s.", "HSE06+SOC single point with band energies, 2 runs (8 atoms, 3×3×3 k-mesh, light settings): 81 s (bands at 17 k-points) and 99 s (bands at 22 k-points) on 16 vCPUs (AMD EPYC).", "BoltzTraP2, band interpolation and Boltzmann transport (8 atoms, 14 bands, 305 irreducible k-points): 13 s on 4 vCPUs (AMD EPYC).", "BoltzTraP2, band interpolation and search for valleys (8 atoms, 14 bands, 305 irreducible k-points): 10 s on 4 vCPUs (AMD EPYC).", "Together these used 75 vCPU-minutes."]}}